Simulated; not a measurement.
{"formula": "La2O2Se", "space_group": "I4/mmm", "property": "effective masses", "method": {"name": "r²SCAN without spin–orbit coupling or phonons, as the bare bands' conductivity masses, averaged over each edge's carriers at 300 K", "program": "The DFT code and BoltzTraP2 26.3.1", "known_error": "In our tests against HSE06 with spin–orbit coupling, r²SCAN's mean masses were 8% off for the electrons of 12 semiconductors and 13% off for the holes of nine, which were mostly too light."}, "notes": ["A carrier's mass is the harmonic mean over directions.", "The distance to the next band is the least at one k-point, among the states within 0.1 eV of the edge.", "Coordinates of k are in the reciprocal axes of the conventional cell.", "The remaining notes are on the crystal's structure and ground state.", "The gap in r²SCAN is typically 20 to 30% too narrow, by our tests."], "values": {"electron_mass_mₑ": 1.1, "electron_masses_by_direction_mₑ": {"in the ab plane": 0.74, "along c": 23}, "electron_density_of_states_mass_mₑ": 1.6, "effective_density_of_conduction_states_at_300_K_per_cm3": 5.1e+19, "conduction_bottom_at": "zone-boundary point k = (0, 0, 1)", "distance_to_the_next_conduction_band_eV": 0.16, "hole_mass_mₑ": 0.81, "hole_masses_by_direction_mₑ": {"in the ab plane": 0.6, "along c": 2.5}, "hole_density_of_states_mass_mₑ": 4.2, "effective_density_of_valence_states_at_300_K_per_cm3": 2.2e+20, "valence_top_at": "Γ", "distance_to_the_next_valence_band_eV": 0.0}, "structure": {"cell": {"a": 4.024, "c": 12.777}, "sites": [["La", "4e", 0, 0, 0.3473], ["O", "4d", 0, 0.5, 0.25], ["Se", "2a", 0, 0, 0]], "relaxed_in": "r²SCAN", "starting_structure": "a calculated one from the Alexandria database"}, "ground_state": {"method": "r²SCAN", "program": "dft", "energy_above_hull_meV_per_atom": 0, "magnetic_order": "none"}, "notes_on_the_results": {"notes": ["Two bands meet at the valence top, to within 5 meV."]}, "run_times": {"this_property": ["r²SCAN single point with band energies, 7 runs (5 atoms, 100 k-points): from 5 s (bands at 1 k-point) to 13 s (bands at 320 k-points) on 4 vCPUs (AMD EPYC), summing to 67 s.", "BoltzTraP2, band interpolation and Boltzmann transport (5 atoms, 4 bands, 715 irreducible k-points): 30 s on 4 vCPUs (Intel Xeon).", "Together these used 6.5 vCPU-minutes."]}}